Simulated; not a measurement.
{"formula": "Rb3Sm3US8", "space_group": "R-3m", "property": "Bader charges", "method": {"name": "r²SCAN+rVV10, with Bader's analysis of the density", "program": "our DFT code", "known_error": "In our tests on ten compounds of lanthanides with 4f in the core, our DFT code's charge on the lanthanide was 0.03 to 0.08 e higher than VASP's, and no other element's differed by more."}, "notes": ["Sites are numbered by element in the order of the structure's list, and are given only where an element's atoms differ by 0.05 e or more.", "A Bader charge is not an oxidation state: in a salt it's usually smaller, and in an alloy it also counts how the atoms share the space.", "Our own script averages the atoms' charges, and gives any maximum of the density on a bond between two like atoms of a non-metal or metalloid to those atoms.", "The values leave out spin–orbit coupling.", "The remaining notes are on the crystal's structure and ground state.", "Sm is calculated as trivalent, with its 4f electrons held in the core, so their moment and levels are left out. Its PAW file is pslibrary's, regenerated with an added f projector that was set by agreement with VASP.", "Sm's empty 4f level may really lie below the conduction band, and narrow the gap.", "A partly filled 5f shell has several states in r²SCAN, and a calculation can end in one that is up to 0.1 eV per atom above the lowest, with another gap and another ranking of the magnetic orders.", "The ground state's moments on uranium are the spins alone, without the orbital moments that spin–orbit coupling brings. The real moments on uranium, and their order, may be quite different, or they may vanish.", "r²SCAN puts the filled 5f levels of uranium too high and the empty ones too low, so the real gap may be much wider than r²SCAN's.", "r²SCAN+rVV10 can choose the wrong magnetic order, or give one to a crystal that really has none."], "caution": "The crystal's structure or ground state is in some doubt; see the notes after the results.", "values": {"mean_charges_e": {"Rb": 0.82, "Sm": 1.96, "U": 2.13, "S": -1.31}, "charges_of_unlike_sites_e": {"S1": -1.37, "S2": -1.28}, "mean_basin_volumes_Å3": {"Rb": 28.3, "Sm": 18.0, "U": 19.7, "S": 34.1}}, "structure": {"cell": {"a": 8.196, "c": 23.123}, "sites": [["Rb", "9d", 0.5, 0, 0.5], ["Sm", "9e", 0.5, 0, 0], ["U", "3a", 0, 0, 0], ["S", "6c", 0, 0, 0.268], ["S", "18h", 0.1622, 0.8378, 0.0635]], "relaxed_in": "r²SCAN+rVV10", "starting_structure": "a calculated one from the Alexandria database"}, "ground_state": {"method": "r²SCAN+rVV10", "program": "our DFT code", "energy_above_hull_meV_per_atom": 9, "magnetic_order_without_4f_moments": "antiferromagnetic"}, "notes_on_the_results": {"notes": ["The basins leave out 4% of the cell, where the density is under 0.001 electrons per bohr³.", "The remaining notes are on the crystal's structure and ground state.", "A further run in VASP shows that spin–orbit coupling may open, close or invert a gap in the ground state."]}, "run_times": {"this_property": ["Our DFT code, r²SCAN+rVV10 single point with Bader charges (30 atoms, 48 k-points, spin-polarised): 7.1 min on 16 vCPUs (AMD EPYC)."]}}